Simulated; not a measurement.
{"formula": "Mg3TiTa3N8", "space_group": "R-3m", "property": "orbital make-up of the electronic states", "method": {"name": "r²SCAN, with Löwdin's projections of the states", "program": "our DFT code", "known_error": "In our tests on 61 crystals, our DFT code and VASP agreed within 0.05 eV on a centre and 1 point on a share nine times in ten, but another choice of orbitals often changes a share by 10 to 60% of itself, and typically moves a centre by 0.1 eV, or by 0.3 for an early metal's d and 0.7 for a metal's p."}, "notes": ["Our DFT code projects the states on free atoms' orbitals, made orthogonal by Löwdin's method, and our own script averages over energy, so counts and shares are approximate.", "A shell's centre is the mean energy of the middle 80% of its filled states, over all its element's atoms, and its marks are the means around their 10% and 90% points. Its count includes its share of the bonds, so a formally empty shell has one too.", "What a shell has below the lowest energy that is counted, as in the 2s bands of N, O and F, is left out, so its count can be short.", "Energies are from the Fermi level, and states are counted down to −12 eV. A shell may have gaps between its marks, so its centre is a mean and needn't be a level. Weight in a distant band can pull a mark far out, and the centre too.", "Densities of states are of both spins, and are converged to about 5%, except beside narrow peaks and in dips. Those at the Fermi level are averaged over about 0.1 eV, so beside a steep edge they take in its tail.", "The rest of the states lies in shells that aren't named, such as most elements' outer s, or in no orbital, as between the atoms. Most metals' empty p shells aren't projected on, so their neighbours' counts and shares take in part of that weight.", "These states are calculated without spin–orbit coupling, which would split Ta 5d."], "values": {"filled_shells": {"Ti 3d": {"electrons_per_atom": 2.2, "centre_eV": -4.56, "lower_mark_eV": -6.8, "upper_mark_eV": -2.5}, "Ta 5d": {"electrons_per_atom": 2.8, "centre_eV": -5.36, "lower_mark_eV": -7.3, "upper_mark_eV": -2.1}, "N 2p": {"electrons_per_atom": 4.4, "centre_eV": -4.5, "lower_mark_eV": -6.9, "upper_mark_eV": -2.4}}, "states_at_the_fermi_level_per_eV_per_atom": 0.17, "mean_states_per_eV_per_atom_in_ranges_from_the_fermi_level": {"−1.5 to 0 eV": 0.046, "−0.3 to 0 eV": 0.14, "0 to 0.3 eV": 0.21, "0 to 1.5 eV": 0.35}, "shares_at_the_fermi_level_percent": {"Ta 5d": 57, "N 2p": 26, "Ti 3d": 9, "the rest": 8}, "states_at_the_fermi_level_per_eV_per_atom_of_its_element": {"Ti 3d": 0.23, "Ta 5d": 0.49, "N 2p": 0.083}}, "structure": {"cell": {"a": 6.097, "c": 15.228}, "sites": [["Mg", "9d", 0.5, 0, 0.5], ["Ti", "3a", 0, 0, 0], ["Ta", "9e", 0.5, 0, 0], ["N", "6c", 0, 0, 0.2526], ["N", "18h", 0.1639, 0.8361, 0.0739]], "relaxed_in": "r²SCAN", "starting_structure": "a calculated one from the Alexandria database"}, "ground_state": {"method": "r²SCAN", "program": "our DFT code", "energy_above_hull_meV_per_atom": 90, "magnetic_order": "none"}, "notes_on_the_results": {"notes": ["Within 1.5 eV of the Fermi level the density of states, per eV and atom and averaged over about 0.1 eV, is highest (0.57) at +1.00 eV. Unaveraged, it is under 0.002, as in a gap or a very light band, from about −1.43 to −0.93 eV.", "The remaining notes are on the crystal's structure and ground state.", "The ground state's Fermi level lies about 1.0 eV above a gap of about 0.5 eV, with 1 electron between them for every 15 atoms."]}, "run_times": {"this_property": ["Our DFT code, r²SCAN single point with density of states (15 atoms, 7×7×7 k-mesh, 13×13×13 k-mesh for the density of states): 18 s on 16 vCPUs (AMD EPYC)."]}}